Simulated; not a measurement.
{"formula": "BiGaIr2S6", "space_group": "P2_1/m", "property": "orbital make-up of the electronic states", "method": {"name": "r²SCAN, with Löwdin's projections of the states", "program": "our DFT code", "known_error": "In our tests on 61 crystals, our DFT code and VASP agreed within 0.05 eV on a centre and 1 point on a share nine times in ten, but another choice of orbitals often changes a share by 10 to 60% of itself, and typically moves a centre by 0.1 eV, or by 0.3 for an early metal's d and 0.7 for a metal's p."}, "notes": ["Our DFT code projects the states on free atoms' orbitals, made orthogonal by Löwdin's method, and our own script averages over energy, so counts and shares are approximate.", "A shell's centre is the mean energy of the middle 80% of its filled states, over all its element's atoms, and its marks are the means around their 10% and 90% points. Its count includes its share of the bonds, so a formally empty shell has one too.", "Energies are from the valence-band top, and states are counted down to −12 eV, or −17 for Bi 6s, Bi 6p, Ga 4s, Ga 4p and S 3p. A shell may have gaps between its marks, so its centre is a mean and needn't be a level. Weight in a distant band can pull a mark far out, and the centre too.", "The shares of the highest filled and the lowest empty state are means over any states that are degenerate with them. Those within 0.3 eV can differ, since a flatter band nearby can outweigh that state.", "The rest of the states lies in shells that aren't named, such as most elements' outer s, or in no orbital, as between the atoms. Most metals' empty p shells aren't projected on, so their neighbours' counts and shares take in part of that weight.", "These states are calculated without spin–orbit coupling, which would split Bi 6p and Ir 5d."], "caution": "The crystal's structure or ground state is in some doubt; see the notes after the results.", "structure": {"cell": {"a": 10.56, "b": 3.683, "c": 11.565, "beta": 116.24}, "sites": [["Bi", "2e", 0.0995, 0.25, 0.372], ["Ga", "2e", 0.6623, 0.25, 0.9211], ["Ir", "2e", 0.2516, 0.25, 0.7526], ["Ir", "2e", 0.4572, 0.25, 0.3532], ["S", "2e", 0.0499, 0.25, 0.7963], ["S", "2e", 0.2537, 0.25, 0.1446], ["S", "2e", 0.4587, 0.25, 0.7228], ["S", "2e", 0.6322, 0.25, 0.5699], ["S", "2e", 0.6399, 0.25, 0.107], ["S", "2e", 0.8554, 0.25, 0.3917]], "relaxed_in": "r²SCAN", "starting_structure": "a calculated one from the Open Quantum Materials Database"}, "values": {"filled_shells": {"Bi 6s": {"electrons_per_atom": 1.9, "centre_eV": -10.85, "lower_mark_eV": -14.7, "upper_mark_eV": -4.7}, "Bi 6p": {"electrons_per_atom": 2.2, "centre_eV": null, "lower_mark_eV": null, "upper_mark_eV": -1.4}, "Ga 4s": {"electrons_per_atom": 1.0, "centre_eV": -7.72, "lower_mark_eV": -14.5, "upper_mark_eV": -2.5}, "Ga 4p": {"electrons_per_atom": 1.6, "centre_eV": null, "lower_mark_eV": null, "upper_mark_eV": -1.9}, "Ir 5d": {"electrons_per_atom": 7.6, "centre_eV": -2.95, "lower_mark_eV": -6.0, "upper_mark_eV": -0.9}, "S 3p": {"electrons_per_atom": 4.5, "centre_eV": -3.93, "lower_mark_eV": -6.7, "upper_mark_eV": -1.3}}, "shares_within_0.3_eV_of_the_valence_band_top_percent": {"Ir 5d": 45, "S 3p": 43, "Bi 6s": 3, "Bi 6p": 2, "Ga 4s": 2, "Ga 4p": 1, "the rest": 4}, "shares_within_0.3_eV_of_the_conduction_band_bottom_percent": {"Ir 5d": 30, "Bi 6p": 28, "S 3p": 24, "Ga 4p": 2, "Ga 4s": 1, "the rest": 15}, "shares_of_the_highest_filled_state_percent": {"Ir 5d": 47, "S 3p": 41, "Bi 6s": 3, "Bi 6p": 3, "Ga 4s": 2, "Ga 4p": 2, "the rest": 3}, "shares_of_the_lowest_empty_state_percent": {"Ir 5d": 35, "Bi 6p": 24, "S 3p": 23, "Ga 4p": 2, "Bi 6s": 1, "the rest": 16}}, "ground_state": {"method": "r²SCAN", "program": "our DFT code", "energy_above_hull_meV_per_atom": 28, "magnetic_order": "none"}, "notes_on_the_results": {"notes": ["Part of Bi 6p lies far down, among the s bands, which pull its lower mark down to −12.9 eV, and can pull its centre too, which comes out at −4.90 eV, so neither is given as a value.", "Part of Ga 4p lies far down, among the s bands, which pull its lower mark down to −14.4 eV, and can pull its centre too, which comes out at −7.40 eV, so neither is given as a value.", "The remaining notes are on the crystal's structure and ground state.", "Spin–orbit coupling narrows the gap in r²SCAN little, if at all. In our tests on such compounds of Pb, Bi or Po, that gap was typically 20 to 30% narrower than HSE06's, which may itself be too wide."]}, "run_times": {"this_property": ["Our DFT code, r²SCAN single point with density of states (20 atoms, 63 k-points, 540-point k-mesh for the density of states): 57 s on 16 vCPUs (AMD EPYC)."]}}